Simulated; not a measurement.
{"formula": "LiPF6", "space_group": "R-3", "property": "band gap under pressure", "method": {"name": "r²SCAN, from cells of slightly less and more volume with the shape and atoms relaxed, at 0 K", "program": "dft", "known_error": "In our tests of r²SCAN on nine mostly stiff crystals without moments, the gap's dE/d ln V was on average 1.0 eV from the measured one and its dE/dP 7 meV per GPa, though a soft crystal's error per GPa can be many times that."}, "notes": ["The remaining notes are on the crystal's structure and ground state.", "The gap of a halide in r²SCAN is typically 25 to 35% too narrow, by our tests."], "caution": "Some of these results are doubtful; see the notes after them.", "structure": {"cell": {"a": 4.843, "c": 12.631}, "sites": [["Li", "3a", 0, 0, 0], ["P", "3b", 0, 0, 0.5], ["F", "18f", 0.0418, 0.4189, 0.2405]], "relaxed_in": "r²SCAN", "starting_structure": "a calculated one from the Materials Project"}, "values": {"gap_slope_with_pressure_meV_per_GPa": null, "gap_slope_with_log_volume_eV": null, "least_direct_gap_slope_with_log_volume_eV": -3.89, "hydrostatic_bulk_modulus_GPa": 22.3}, "ground_state": {"method": "r²SCAN", "program": "dft", "energy_above_hull_meV_per_atom": 0, "band_gap_eV": 9.24, "magnetic_order": "none"}, "notes_on_the_results": {"notes": ["With 2% less and more volume (steps of 0.02 in ln V), and the shape and atoms relaxed, the pressure changes by +0.46 and −0.43 GPa, which is a bulk modulus of 22.3 GPa. Each 1% of volume changes a by 0.46% and c by 0.08%.", "The r²SCAN gap changes by +67 meV when squeezed and by −77 meV when stretched. Those make no single slope, as the top of the valence bands moves to another k-point when squeezed. The squeezed side alone gives a dE/d ln V of −3.36 eV and the stretched side −3.87, and neither counts as a result.", "The least direct gap changes by +78 meV when squeezed and by −78 meV when stretched, so its dE/d ln V is −3.89 eV and its dE/dP is 174.1 meV per GPa."]}, "run_times": {"this_property": ["r²SCAN relaxation in a fixed cell, 5 runs (8 atoms, 448 k-points): from 5 s to 9 s (both of those: 4 steps) on 16 vCPUs (AMD EPYC), summing to 35 s.", "r²SCAN single point with band energies, 3 runs (8 atoms, 5×5×5 k-mesh): from 6 s (bands at 41 k-points) to 7 s (bands at 40 k-points) on 4 vCPUs (AMD EPYC), summing to 19 s.", "Together these used 11 vCPU-minutes."]}}